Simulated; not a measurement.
{"formula": "Pd4Ag3Zn2", "space_group": "C2/m", "property": "optical response and colour of a metal", "method": {"name": "r²SCAN", "program": "dft", "known_error": "In our tests on 21 metals, its reflectance near 633 nm missed the measured one by 4 percentage points in the median, but by 19 to 28 in copper, TiN and AuAl₂, and in an earlier test by 38 in VN."}, "notes": ["The spectrum is that of independent particles, without local fields or spin–orbit coupling. The free electrons' damping isn't calculated, but taken as 0.1 eV. The transitions between bands are smeared by 0.1 eV, and their lifetimes, which would smooth peaks and dips, are left out.", "A reflectance is a flat surface's at normal incidence, and the colour is that of its mirror reflection in daylight. They and ε are means over polarisations. The film is free-standing and has that mean ε, and the sunlight is AM1.5G. The sphere is far smaller than the wavelength, and a value for a range is a mean over photon energy.", "r²SCAN puts the filled d bands of Ag too high, so any transitions from them begin too low, in a true metal by some tenths of an eV.", "The lowest plasmon is taken as the first energy at which ε₁ rises through zero with an ε₂ under 2, or under 5 if that zero is sharp."], "values": {"unscreened_plasma_energy_of_free_electrons_eV": 6.4, "least_unscreened_plasma_energy_over_polarisations_eV": 5.6, "polarisation_of_plasmon_and_onset": "in the direction in which the crystal conducts best", "lowest_plasmon_eV": null, "interband_onset_eV": null, "reflectance_percent": {"450 nm": 50, "550 nm": 58, "633 nm": 59, "650 nm": 60}, "permittivity_at_633_nm": {"ε1": -6.5, "ε2": 14}, "interband_ε2": {"0.5 eV": 39, "0.75 eV": 23, "1 eV": 16, "1.25 eV": 14, "1.5 eV": 14, "2 eV": 14, "3 eV": 9.1, "5 eV": 4.8}, "plasmonic_quality_−ε1/ε2_at_633_nm": 0.45, "colour_CIELAB": {"L*": 81, "a*": -1, "b*": 7, "C*": 7}, "sunlight_absorbed_by_an_opaque_piece_percent": 33, "daylight_through_a_10_nm_film_percent": 32, "width_of_hyperbolic_range_eV": 0.0, "absorption_of_a_small_sphere_in_water_um2_per_um3": {"400 to 700 nm": 23, "700 to 1350 nm": 5.7}, "mean_interband_ε2_from_800_to_2500_nm": 19}, "structure": {"cell": {"a": 8.524, "b": 3.973, "c": 8.38, "beta": 103.64}, "sites": [["Pd", "4i", 0.0058, 0, 0.3268], ["Pd", "4i", 0.3318, 0, 0.1149], ["Ag", "2a", 0, 0, 0], ["Ag", "4i", 0.336, 0, 0.4462], ["Zn", "4i", 0.3309, 0, 0.7876]], "relaxed_in": "r²SCAN", "starting_structure": "a calculated one from the Alexandria database"}, "ground_state": {"method": "r²SCAN", "program": "dft", "energy_above_hull_meV_per_atom": 93, "magnetic_order": "none"}, "notes_on_the_results": {"notes": ["The free electrons' plasma energy is 6.40 eV (7.3 at 30° from a, 6.1 at 43° from c and 5.6 along b). The plasmon is given for light polarised in the direction in which the crystal conducts best. That polarisation's ε₁ first rises through zero at 6.88 eV, but with an ε₂ of 3.1 that is too damped to count as a plasmon. With such a loss a zero counts only if its width is under a fifth of its energy, and this one's width is more than that energy. That polarisation has no plasmon up to 24 eV.", "For light polarised in the direction in which the crystal conducts best, the ε₂ of the transitions between bands is already over 1 at 0.3 eV, the lowest energy that is looked at, so no onset is given.", "At 633 nm, depending on the polarisation, the reflectance runs from 56 to 63%, a contrast of 6 points by the unrounded values.", "The absorption of a small sphere of it in water has no strong, clear peak between 0.5 and 5 eV, but rises to 93 μm² per μm³ by 5 eV. The sphere's plasmon needs ε₁ near −3.5 and a small ε₂.", "From 6.29 eV to 6.90 eV, ε₁ is negative for one polarisation and positive for another. But to count as hyperbolic it has to be larger in size than ε₂ in both, and no such range is 0.05 eV wide. Within that stretch it comes nearest at 6.45 eV, where ε is −0.14 + 3.1i at 34° from a and 0.14 + 3.3i at 48° from c."]}, "run_times": {"this_property": ["r²SCAN single point with independent-particle optics (9 atoms, 540 k-points, 270-point k-mesh for the optics, 142 bands, k·p interpolation between the k-points): 53 s on 16 vCPUs (Intel Xeon)."]}}